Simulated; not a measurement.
{"formula": "RbLiY2Se4", "space_group": "Cmcm", "property": "spin–orbit splittings at the band edges", "method": {"name": "r²SCAN with spin–orbit coupling", "program": "dft", "known_error": "In our tests on 11 semiconductors with no atom heavier than tellurium, r²SCAN's split-off energies were typically 5% under the measured ones (in Carrier and Wei, arXiv:cond-mat/0403409), while its gaps are usually too narrow, and its spin splittings have had only one test against measurement (Sakano et al., arXiv:1205.3005)."}, "notes": ["The bands, and so the gap, were made self-consistent with spin–orbit coupling, with no atom moved.", "The crystal has an inversion, which with time reversal keeps every level twofold, so no band's spins are split.", "Coordinates of k are in the reciprocal axes of the conventional cell.", "The remaining notes are on the crystal's structure and ground state.", "The gap in r²SCAN+rVV10 is typically 20 to 30% too narrow, by our tests."], "caution": "Some of these results are doubtful; see the notes after them.", "values": {"r²SCAN_gap_without_the_coupling_eV": 1.94, "r²SCAN_gap_with_the_coupling_eV": 1.81, "valence_top_at": "Γ", "conduction_bottom_at": "zone-boundary point k = (0, 1, 0)", "valence_spin_splitting_meV": 0, "valence_spin_splitting_coefficient_α_eV_Å": 0, "conduction_spin_splitting_meV": 0, "conduction_spin_splitting_coefficient_α_eV_Å": 0}, "structure": {"cell": {"a": 4.181, "b": 14.001, "c": 14.512}, "sites": [["Rb", "4c", 0, 0.1087, 0.25], ["Li", "4c", 0, 0.8316, 0.25], ["Y", "8f", 0, 0.3659, 0.0615], ["Se", "4a", 0, 0, 0], ["Se", "4c", 0, 0.4242, 0.25], ["Se", "8f", 0, 0.2636, 0.6073]], "relaxed_in": "r²SCAN+rVV10", "starting_structure": "a calculated one from the Alexandria database"}, "ground_state": {"method": "r²SCAN+rVV10", "program": "dft", "energy_above_hull_meV_per_atom": 19, "magnetic_order": "none"}, "notes_on_the_results": {"notes": ["Without the coupling, the valence edge at Γ has three levels within 150 meV. With it, the second pair of levels there lies 91 meV lower than the first, and the third 248 meV lower. The closest fit to one threefold level has a split-off energy of 159 meV. That doesn't count as a value, since without the coupling another level lies only 30 meV beyond them, and may be among those pairs.", "Without the coupling, the conduction edge isn't a threefold level that lies clear of the other bands, so it gets no split-off energy."]}, "run_times": {"this_property": ["r²SCAN single point, 2 runs (16 atoms): 8 s (24 k-points) and 26 s (96 k-points) on 4 vCPUs (Intel Xeon).", "r²SCAN single point with band energies (16 atoms, 24 k-points, bands at 60 k-points): 6 s on 16 vCPUs (AMD EPYC).", "r²SCAN single point with band energies (16 atoms, 24 k-points, bands at 20 k-points): 30 s on 4 vCPUs (Intel Xeon).", "r²SCAN+SOC single point with band energies (16 atoms, 24 k-points, with a search for the band edges over many further k-points): 31 s on 16 vCPUs (Intel Xeon).", "Together these used 14 vCPU-minutes."]}}